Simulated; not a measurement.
{"formula": "BaCa3Zn4", "space_group": "P4/mmm", "property": "orbital make-up of the electronic states", "method": {"name": "r²SCAN, with Löwdin's projections of the states", "program": "our DFT code", "known_error": "In our tests on 61 crystals, our DFT code and VASP agreed within 0.05 eV on a centre and 1 point on a share nine times in ten, but another choice of orbitals often changes a share by 10 to 60% of itself, and typically moves a centre by 0.1 eV, or by 0.3 for an early metal's d and 0.7 for a metal's p."}, "notes": ["Our DFT code projects the states on free atoms' orbitals, made orthogonal by Löwdin's method, and our own script averages over energy, so counts and shares are approximate.", "A shell's centre is the mean energy of the middle 80% of its filled states, over all its element's atoms, and its marks are the means around their 10% and 90% points. Its count includes its share of the bonds, so a formally empty shell has one too.", "In our tests against measurement (in arXiv:1505.05245 and arXiv:2007.11150), r²SCAN put the d states of Zn and Cd 1.6 to 3.2 eV too high.", "Energies are from the Fermi level, and states are counted down to −17 eV. A shell may have gaps between its marks, so its centre is a mean and needn't be a level. Weight in a distant band can pull a mark far out, and the centre too.", "Densities of states are of both spins, and are converged to about 5%, except beside narrow peaks and in dips. Those at the Fermi level are averaged over about 0.1 eV, so beside a steep edge they take in its tail.", "The empty d shells of Ba and Ca are projected on for the shares, and not for the counts.", "The d shells of Ba and Ca are wide enough to take in part of the neighbours' states, so their weight at the Fermi level can be too high.", "These states are calculated without spin–orbit coupling, which would split Ba 5p."], "caution": "Some of these results are doubtful; see the notes after them.", "structure": {"cell": {"a": 5.369, "c": 7.449}, "sites": [["Ba", "1a", 0, 0, 0], ["Ca", "1b", 0, 0, 0.5], ["Ca", "1c", 0.5, 0.5, 0], ["Ca", "1d", 0.5, 0.5, 0.5], ["Zn", "4i", 0, 0.5, 0.2774]], "relaxed_in": "r²SCAN", "starting_structure": "a calculated one from the Alexandria database"}, "values": {"filled_shells": {"Ba 5p": {"electrons_per_atom": 6.0, "centre_eV": -13.7, "lower_mark_eV": -13.8, "upper_mark_eV": -13.6}, "Zn 3d": {"electrons_per_atom": 10.0, "centre_eV": -7.17, "lower_mark_eV": -7.2, "upper_mark_eV": -7.1}}, "states_at_the_fermi_level_per_eV_per_atom": 0.69, "mean_states_per_eV_per_atom_in_ranges_from_the_fermi_level": {"−1.5 to 0 eV": 0.58, "−0.3 to 0 eV": 0.78, "0 to 0.3 eV": 0.64, "0 to 1.5 eV": 0.58}, "shares_at_the_fermi_level_percent": {"Ca 3d": 34, "Ba 5d": 19, "the rest": 46}, "states_at_the_fermi_level_per_eV_per_atom_of_its_element": {"Ba 5d": 1.04, "Ca 3d": 0.63, "Zn 3d": 0.005}}, "ground_state": {"method": "r²SCAN", "program": "our DFT code", "energy_above_hull_meV_per_atom": 69, "magnetic_order": "none"}, "notes_on_the_results": {"notes": ["Within 1.5 eV of the Fermi level the density of states, per eV and atom and averaged over about 0.1 eV, is highest (0.86) at −0.50 eV. It stays above half of that from −0.93 to +0.78 eV. Within 1.5 eV of the Fermi level it is lowest (0.24) at the lower end of that range.", "The rest of the states lies in shells that aren't named, such as most elements' outer s, or in no orbital, as between the atoms. At the Fermi level it is so large that the named shells are a poor description. Most metals' empty p shells aren't projected on, so their neighbours' counts and shares take in part of that weight."]}, "run_times": {"this_property": ["Our DFT code, r²SCAN single point with density of states, 2 runs (8 atoms, 245 k-points, 1,296-point k-mesh for the density of states): 13 to 15 s each on 16 vCPUs (AMD EPYC).", "Of these, the runs added for the analysis of the shells (methods run: r²SCAN) used 4.0 vCPU-minutes.", "Of these, the runs added for the analysis of the Fermi level (methods run: r²SCAN) used 3.5 vCPU-minutes.", "A calculation may also rest on runs that weren't added for it."]}}